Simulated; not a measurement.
{"material": "amorphous Ti₀.₉Zr₀.₁O₂ on Si", "family": "amorphous insulators on silicon, germanium and other cubic channels", "design": {"channel": "Si", "host": "Ti", "guest": "Zr", "share": 0.1, "nitrogen": 0}, "what": "one cell of amorphous Ti₀.₉Zr₀.₁O₂", "formula": "Ti31Zr3O68", "method": "Quenched from the melt with the learned potential PET-MAD, which also gave the vibrations, and relaxed with its cell in r²SCAN (our DFT code). The gap with vibrations is from one snapshot, so its difference from the gap at rest is noisy. A gap is at Γ. It passes over one filled level for every 20 anions, and up to as many empty ones that are spread over fewer than ten atoms. Our DFT code is version 0.2.0, and VASP is version 6.6.1, in our patched build r10. PET-MAD gives forces in two ways, as the gradient of its energy and by a quicker direct prediction, which needn't agree with it. This cell was quenched with the gradient, and the glasses in the method's own check against measurements with the direct forces. The optical permittivity is from r²SCAN in VASP.", "check_against_measurements": {"summary": "This method failed its check, against internal photoemission from one group on 12 channels and photoemission from seven groups on silicon. Between channels, a change in the insulator's conduction edge over the channel's valence edge was 0.68 eV off (root mean square), where 0.5 was allowed and predicting no change gives 0.70. A change of insulator was 0.69 eV off for electrons, against 0.64, and 0.87 for holes, against 0.92. Without silica, both were about twice as far off as predicting no change. Against internal photoemission, the conduction edges of insulators other than silica lay 0.5 eV too low on silicon, on average, and 0.5 eV too high on germanium. Barriers for holes were 0.7 eV too high on average, and Al₂O₃'s and HfO₂'s on silicon 0.9 to 2.3 eV too high. Nine of the alloy channels weren't compared, SiGe among them. The channel's gap, which the barrier for electrons subtracts, is unchecked, as are the density, the permittivity and the bonds.", "properties": {}}, "caveats": ["By our own rule, a cell is partly crystallised if its cations' strongest Bragg peak is over half a perfect crystal's. Glassy ones have 0.15 to 0.4 of it, and some lie between.", "The hybrid's gaps of these glasses can miss those of real films by about 2 eV either way. Silica's is 9.9 eV against a measured 8.9 (Afanas'ev and Stesmans, 2000)."], "quench_ps": 14.4, "partly_crystallised": false, "density_g_cm3": 3.406, "optical_permittivity_zz": 4.489, "gap_ev": {"r2scan": 3.396, "hse06": 4.593, "dielectric_dependent_pbe0": 5.098, "dielectric_dependent_pbe0_with_vibrations": 4.671}, "cations": {"Ti": {"anions_around": 5.129, "median_bond_angstrom": 1.9}, "Zr": {"anions_around": 5.667, "median_bond_angstrom": 2.117}}, "largest_force_left_ev_angstrom": 0.059, "structure_from_learned_potential": {"lattice_angstrom": [[11.178, 0.0, 0.0], [0.0, 11.178, 0.0], [0.0, 0.0, 11.178]], "sites_fractional": [["O", 0.4189, 0.5993, 0.5123], ["Ti", 0.0033, 0.1389, 0.6939], ["Ti", 0.5246, 0.0929, 0.4576], ["Ti", 0.9375, 0.6507, 0.3962], ["O", 0.9881, 0.5619, 0.2581], ["O", 0.9728, 0.1132, 0.5167], ["O", 0.1489, 0.9266, 0.5167], ["Ti", 0.5568, 0.0192, 0.7603], ["Ti", 0.6865, 0.6953, 0.2133], ["Zr", 0.7309, 0.7383, 0.8495], ["O", 0.9594, 0.7421, 0.0947], ["O", 0.1439, 0.3642, 0.3824], ["Ti", 0.153, 0.8668, 0.6782], ["Ti", 0.2154, 0.4505, 0.9841], ["O", 0.3047, 0.7949, 0.38], ["O", 0.8009, 0.9433, 0.5121], ["O", 0.9859, 0.1822, 0.2915], ["O", 0.4757, 0.9414, 0.8733], ["Ti", 0.2729, 0.6694, 0.4747], ["O", 0.5093, 0.387, 0.751], ["Ti", 0.7193, 0.4442, 0.0501], ["Ti", 0.9622, 0.9476, 0.5117], ["O", 0.6099, 0.7549, 0.5003], ["O", 0.2873, 0.3819, 0.5804], ["O", 0.1938, 0.1617, 0.1431], ["O", 0.6307, 0.1356, 0.3447], ["O", 0.281, 0.5007, 0.8145], ["O", 0.7681, 0.3503, 0.9157], ["O", 0.278, 0.2737, 0.7714], ["Ti", 0.7333, 0.2731, 0.7665], ["O", 0.7462, 0.0852, 0.1101], ["O", 0.9933, 0.9578, 0.6736], ["Ti", 0.4104, 0.293, 0.6678], ["O", 0.5767, 0.6496, 0.8453], ["O", 0.2388, 0.728, 0.6277], ["O", 0.0679, 0.2842, 0.6236], ["O", 0.3128, 0.7338, 0.8645], ["Ti", 0.3395, 0.875, 0.9458], ["O", 0.1169, 0.6002, 0.9518], ["O", 0.1762, 0.8873, 0.0037], ["O", 0.5056, 0.1661, 0.1187], ["O", 0.6523, 0.1419, 0.8098], ["Ti", 0.168, 0.3897, 0.7028], ["O", 0.3545, 0.2802, 0.2667], ["O", 0.4449, 0.2345, 0.5054], ["O", 0.3022, 0.5537, 0.3171], ["Ti", 0.2816, 0.1082, 0.819], ["O", 0.8258, 0.4507, 0.7023], ["O", 0.065, 0.7587, 0.7668], ["Ti", 0.0432, 0.1212, 0.1558], ["O", 0.2106, 0.1438, 0.4277], ["O", 0.9112, 0.4621, 0.0405], ["Ti", 0.5587, 0.6159, 0.4395], ["O", 0.3281, 0.3334, 0.0051], ["O", 0.8914, 0.2162, 0.7872], ["O", 0.5769, 0.9969, 0.5828], ["O", 0.9656, 0.8064, 0.4168], ["O", 0.7755, 0.871, 0.9583], ["O", 0.116, 0.6106, 0.4345], ["Ti", 0.9412, 0.3268, 0.9386], ["O", 0.97, 0.9706, 0.1273], ["O", 0.1584, 0.9506, 0.2548], ["O", 0.8676, 0.6207, 0.8566], ["O", 0.7167, 0.8525, 0.2027], ["O", 0.7782, 0.6469, 0.332], ["Ti", 0.2958, 0.2762, 0.4132], ["Ti", 0.1475, 0.5084, 0.3015], ["Ti", 0.6988, 0.851, 0.5926], ["Ti", 0.0101, 0.5905, 0.0878], ["O", 0.7044, 0.3407, 0.1726], ["O", 0.8, 0.7308, 0.6721], ["Ti", 0.6474, 0.1856, 0.1888], ["Zr", 0.3549, 0.67, 0.1759], ["O", 0.3551, 0.5612, 0.0356], ["Ti", 0.3476, 0.2105, 0.1067], ["O", 0.4256, 0.1269, 0.7186], ["Ti", 0.7833, 0.4191, 0.5413], ["O", 0.1732, 0.6988, 0.1749], ["O", 0.891, 0.5697, 0.5284], ["Ti", 0.248, 0.9611, 0.3864], ["O", 0.1438, 0.4609, 0.1308], ["O", 0.4061, 0.0147, 0.3857], ["Ti", 0.0195, 0.2525, 0.4323], ["O", 0.3975, 0.8187, 0.0859], ["O", 0.6487, 0.4888, 0.4831], ["O", 0.5306, 0.6519, 0.2699], ["O", 0.9686, 0.2121, 0.0402], ["O", 0.3218, 0.0863, 0.9683], ["O", 0.0922, 0.3704, 0.8826], ["Ti", 0.1833, 0.6496, 0.8073], ["O", 0.2588, 0.9471, 0.7688], ["O", 0.7132, 0.28, 0.6068], ["O", 0.5691, 0.4408, 0.9955], ["Ti", 0.8068, 0.9364, 0.0976], ["Ti", 0.9127, 0.5942, 0.7052], ["Ti", 0.0978, 0.8441, 0.1306], ["O", 0.6623, 0.8848, 0.7506], ["O", 0.8914, 0.3447, 0.442], ["O", 0.7175, 0.6131, 0.0779], ["O", 0.1132, 0.1207, 0.8014], ["O", 0.0782, 0.5339, 0.7024], ["Zr", 0.4659, 0.5213, 0.8804]]}, "structure_after_r2scan": {"lattice_angstrom": [[11.037, -0.16, -0.118], [-0.16, 11.254, -0.233], [-0.118, -0.233, 11.178]], "sites_fractional": [["O", 0.4132, 0.5886, 0.5063], ["Ti", 0.9954, 0.1396, 0.691], ["Ti", 0.5379, 0.0949, 0.4584], ["Ti", 0.9393, 0.6458, 0.3965], ["O", 0.9869, 0.5583, 0.2562], ["O", 0.9679, 0.1082, 0.5126], ["O", 0.156, 0.9264, 0.5201], ["Ti", 0.5554, 0.0182, 0.7582], ["Ti", 0.6876, 0.6989, 0.2194], ["Zr", 0.7279, 0.7413, 0.8463], ["O", 0.9569, 0.7452, 0.0958], ["O", 0.1471, 0.357, 0.3871], ["Ti", 0.148, 0.8595, 0.6732], ["Ti", 0.2174, 0.4526, 0.9872], ["O", 0.31, 0.7907, 0.3764], ["O", 0.7998, 0.9284, 0.4983], ["O", 0.9783, 0.1855, 0.2886], ["O", 0.473, 0.9458, 0.8727], ["Ti", 0.2741, 0.6694, 0.4713], ["O", 0.5265, 0.373, 0.7599], ["Ti", 0.7263, 0.4453, 0.0557], ["Ti", 0.9624, 0.9429, 0.505], ["O", 0.5992, 0.7509, 0.5075], ["O", 0.2957, 0.3705, 0.5865], ["O", 0.1861, 0.1622, 0.1434], ["O", 0.6407, 0.145, 0.347], ["O", 0.2861, 0.5005, 0.8147], ["O", 0.7631, 0.357, 0.9121], ["O", 0.2837, 0.2716, 0.7773], ["Ti", 0.7181, 0.2853, 0.758], ["O", 0.7478, 0.0878, 0.1147], ["O", 0.9888, 0.9521, 0.6673], ["Ti", 0.4143, 0.2818, 0.6727], ["O", 0.576, 0.6437, 0.8509], ["O", 0.2428, 0.7301, 0.6242], ["O", 0.0703, 0.2765, 0.6224], ["O", 0.3094, 0.7394, 0.8637], ["Ti", 0.3392, 0.8805, 0.9496], ["O", 0.1176, 0.6, 0.949], ["O", 0.174, 0.8917, 0.002], ["O", 0.5065, 0.1743, 0.1225], ["O", 0.6479, 0.1481, 0.8035], ["Ti", 0.1724, 0.3867, 0.7066], ["O", 0.356, 0.2811, 0.2716], ["O", 0.4503, 0.2278, 0.5094], ["O", 0.2959, 0.5563, 0.3076], ["Ti", 0.2769, 0.1072, 0.8201], ["O", 0.8201, 0.4557, 0.6996], ["O", 0.0551, 0.7406, 0.7499], ["Ti", 0.0298, 0.1359, 0.1457], ["O", 0.2156, 0.1366, 0.4273], ["O", 0.9149, 0.4686, 0.0329], ["Ti", 0.5547, 0.6102, 0.4367], ["O", 0.3267, 0.3353, 0.012], ["O", 0.8839, 0.2257, 0.777], ["O", 0.5852, 0.9989, 0.5827], ["O", 0.9769, 0.8006, 0.412], ["O", 0.7706, 0.8709, 0.9651], ["O", 0.1171, 0.602, 0.4365], ["Ti", 0.9377, 0.3332, 0.9273], ["O", 0.9717, 0.9773, 0.1277], ["O", 0.1679, 0.9425, 0.2593], ["O", 0.8643, 0.6273, 0.8546], ["O", 0.7223, 0.8563, 0.2137], ["O", 0.7754, 0.6483, 0.3391], ["Ti", 0.3003, 0.2708, 0.418], ["Ti", 0.1444, 0.4958, 0.3031], ["Ti", 0.698, 0.8511, 0.5923], ["Ti", 0.0154, 0.5993, 0.0901], ["O", 0.7182, 0.344, 0.1766], ["O", 0.7988, 0.7348, 0.6718], ["Ti", 0.6524, 0.1926, 0.1925], ["Zr", 0.3532, 0.6813, 0.1795], ["O", 0.3565, 0.5669, 0.0366], ["Ti", 0.3452, 0.213, 0.1089], ["O", 0.4166, 0.1161, 0.7148], ["Ti", 0.7806, 0.4204, 0.542], ["O", 0.1689, 0.7039, 0.1651], ["O", 0.8928, 0.5732, 0.5308], ["Ti", 0.2563, 0.9602, 0.391], ["O", 0.1427, 0.4604, 0.1293], ["O", 0.4183, 0.0119, 0.3828], ["Ti", 0.0165, 0.2499, 0.4359], ["O", 0.3995, 0.8249, 0.0881], ["O", 0.6457, 0.4885, 0.4792], ["O", 0.5288, 0.6542, 0.2705], ["O", 0.9587, 0.2219, 0.0297], ["O", 0.3207, 0.0899, 0.9703], ["O", 0.0953, 0.3708, 0.878], ["Ti", 0.1844, 0.6439, 0.8076], ["O", 0.2469, 0.9444, 0.7735], ["O", 0.704, 0.2799, 0.5968], ["O", 0.5692, 0.4382, 0.0088], ["Ti", 0.8041, 0.9398, 0.1055], ["Ti", 0.9183, 0.6085, 0.7057], ["Ti", 0.0975, 0.8506, 0.1286], ["O", 0.6607, 0.8865, 0.7517], ["O", 0.894, 0.3453, 0.4476], ["O", 0.7234, 0.6125, 0.0877], ["O", 0.1069, 0.1235, 0.8006], ["O", 0.0816, 0.5234, 0.7001], ["Zr", 0.4719, 0.5108, 0.8884]]}, "run_times": ["r²SCAN and HSE06 on the channel's crystal in our DFT code (8 atoms): 26 s on 16 vCPUs (Intel Xeon).", "melt and quench of the insulator on the channel with PET-MAD, 10 runs (221 atoms): 672 to 1,486 s each on 16 vCPUs (AMD EPYC, Intel Xeon).", "r²SCAN relaxation of the stack in our DFT code, 10 runs (221 atoms): 139 to 474 s each on 16 vCPUs (AMD EPYC, Intel Xeon).", "melt, quench and vibrations of the glass with PET-MAD, on its energy's gradient, 6 runs (102 atoms): 3,658 to 3,861 s each on 4 vCPUs (AMD EPYC).", "r²SCAN relaxation of the glass in our DFT code, 6 runs (102 atoms): 208 to 464 s each on 16 vCPUs (AMD EPYC, Intel Xeon).", "levels of the glass in our DFT code, once with HSE06 and twice with dielectric-dependent PBE0, 6 runs (102 atoms): 257 to 1,268 s each on 16 vCPUs (AMD EPYC, Intel Xeon)."]}